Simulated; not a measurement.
{"formula": "MgCrP2O7", "space_group": "P-1", "property": "relaxed structure and formation energy", "method": {"name": "r²SCAN+U (U = 1 eV on Cr)", "program": "dft", "known_error": "On oxides and halides with a U in our tests, it missed measured formation enthalpies by 0.03 eV per atom and volumes by 1% on average. Its competing phases and elements may have used any of our builds. Put on one zero, their energies agreed within 0.13 meV per atom in nine of ten, but about one magnetic run in fifty ended in another state."}, "notes": ["A learned potential took the relaxation's first steps, and DFT finished it. No distortion of lower symmetry was looked for, except any that an order of spins or orbitals brings, so the crystal may be unstable against one.", "The hull is built from a list of measured and predicted phases of these elements, in the same method. Most of those were relaxed by a learned potential and then loosely by DFT, which in a few left the potential's cell as it was.", "The energies of the metals with a U, and of O₂, F₂ and Cl₂, each have a shift that is fitted to measured formation enthalpies.", "A label such as P1 counts that element's sites, in the structure's order.", "The formation energy is relative to hcp Mg, Cr's fitted energy, black P (measured enthalpies usually start from red P or else from white P, which lies higher) and O₂'s fitted energy.", "In our tests on oxides, the gap in r²SCAN with a U missed measured ones by 0.5 eV on average, and was about as often too wide as too narrow.", "r²SCAN+U can choose the wrong magnetic order, or give one to a crystal that really has none."], "caution": "Some of these results are doubtful; see the notes after them.", "values": {"formation_energy_eV_per_atom": -2.581, "energy_above_hull_meV_per_atom": 41, "band_gap_eV": 2.81, "gap_is_direct": false, "least_direct_gap_eV": 2.85, "density_g_per_cm3": 3.21, "volume_Å3_per_atom": 11.75, "magnetic_order": "antiferromagnetic", "kind_of_order_is_decided_in_this_method": true, "net_moment_μB_per_formula_unit": 0.0, "dimensions_of_bonding": 3, "is_polar": false, "nearest_neighbours_Å": {"P–O": 1.5, "Cr–O": 1.98, "Mg–O": 1.99}, "neighbours": {"Mg": "5 O at 1.99 to 2.12 Å [distorted MgO₅ trigonal bipyramid]", "Cr": "5 O (4 at 1.98 to 2.07 and 1 at 2.46 Å) [distorted CrO₅ square pyramid]", "P1 and P2": "4 O at 1.50 to 1.63 Å", "O1 and O3": "1 P at 1.53 to 1.54 Å, 1 Cr at 2.02 to 2.07 Å and 1 Mg at 2.08 to 2.12 Å", "O2": "1 P at 1.52 Å and 2 Mg at 2.04 and 2.05 Å", "O4": "2 P at 1.58 and 1.63 Å (139° apart)", "O5": "1 P at 1.50 Å and 1 Cr at 2.00 Å (P–O–Cr 138°)", "O6": "1 P at 1.51 Å and 2 Cr at 1.98 and 2.46 Å", "O7": "1 P at 1.51 Å and 1 Mg at 1.99 Å"}, "shortest_distances_of_other_pairs_Å": {"Mg–Cr": 3.15, "Mg–Mg": 3.15, "Cr–Cr": 3.34}, "lowest_mixture_of_other_formulas": [{"formula": "Mg3Cr4(PO4)6", "space_group": "P-1", "share_of_atoms": 0.673, "formation_energy_eV_per_atom": -2.644, "structure_is_from": "OQMD"}, {"formula": "Mg2P2O7", "space_group": "P2_1/c", "share_of_atoms": 0.2, "formation_energy_eV_per_atom": -2.866, "structure_is_from": "the Materials Project"}, {"formula": "CrPO4", "space_group": "Imma", "share_of_atoms": 0.109, "formation_energy_eV_per_atom": -2.47, "structure_is_from": "the Materials Project"}, {"formula": "P", "share_of_atoms": 0.018}], "energy_above_that_mixture_meV_per_atom": 41}, "structure": {"cell": {"a": 6.268, "b": 6.345, "c": 7.19, "alpha": 69.78, "beta": 74.92, "gamma": 81.34}, "sites": [["Mg", "2i", 0.0658, 0.2118, 0.3077], ["Cr", "2i", 0.3218, 0.409, 0.7234], ["P", "2i", 0.1691, 0.7107, 0.2659], ["P", "2i", 0.3877, 0.8635, 0.8201], ["O", "2i", 0.0094, 0.5575, 0.2537], ["O", "2i", 0.0551, 0.8694, 0.3852], ["O", "2i", 0.2462, 0.7183, 0.7716], ["O", "2i", 0.256, 0.8755, 0.0446], ["O", "2i", 0.3743, 0.1051, 0.6884], ["O", "2i", 0.3548, 0.564, 0.3537], ["O", "2i", 0.3825, 0.2387, 0.1619]], "relaxed_in": "r²SCAN+U (U = 1 eV on Cr)", "before_relaxation": {"source": "a calculated one from the Materials Project", "space_group": "P-1", "cell": {"a": 6.372, "b": 6.43, "c": 7.294, "alpha": 70.12, "beta": 74.91, "gamma": 81.44}, "sites": [["Mg", "2i", 0.0744, 0.2115, 0.3131], ["Cr", "2i", 0.3136, 0.4069, 0.7201], ["P", "2i", 0.1754, 0.7134, 0.2648], ["P", "2i", 0.3791, 0.8619, 0.8181], ["O", "2i", 0.0174, 0.5552, 0.2598], ["O", "2i", 0.0626, 0.8724, 0.3832], ["O", "2i", 0.237, 0.7143, 0.7747], ["O", "2i", 0.2543, 0.8751, 0.0433], ["O", "2i", 0.3593, 0.1007, 0.6881], ["O", "2i", 0.3626, 0.5729, 0.3494], ["O", "2i", 0.3905, 0.2349, 0.1699]]}}, "notes_on_the_results": {"notes": ["Through its 5 O, Mg shares edges with 1 Mg and 1 Cr, and corners with 5 P. Through its 5 O, Cr shares edges with 1 Mg and 1 Cr, and corners with 5 P. Through its 4 O, P1 shares corners with 3 Mg, 3 Cr and 1 P (P–O–P 139°). Through its 4 O, P2 shares corners with 2 Mg, 2 Cr and 1 P (P–O–P 139°).", "Another structure of this formula, one from the Materials Project in space group P-1 too but with its atoms arranged differently, lies 30 meV per atom below the crystal. That structure has a formation energy of −2.611 eV per atom and 11.0 Å³ per atom, and is listed with 22 atoms in its primitive cell. On its own mesh of k-points, that structure's gap is 2.5 eV in r²SCAN+U (a full calculation may find another magnetic order, and a gap that differs by about 1 eV).", "Occupations of the d shells' natural orbitals, out of 1 for each spin, with U = 1 eV on Cr: Cr, majority 0.99 × 2, 0.98, 0.94, 0.22 and minority 0.16, 0.06, 0.05, 0.04, 0.03.", "The electrons with a U may settle in several states, and this is the lowest that a search found in this cell.", "The band gap is indirect, from the zone-boundary point k = (0.5, 0.5, 0) to the zone-boundary point k = (0, 0, 0.5). The least direct gap lies at the zone-boundary point k = (0, 0, 0.5). Here k is in the reciprocal axes of the conventional cell."]}, "run_times": {"relaxation_and_ground_state": ["The learned potential PET-OMat, first guess at the structure, which DFT may not use (22 atoms): 12 s on 4 vCPUs (AMD EPYC).", "r²SCAN+U single point, 26 runs (spin-polarised): from 9 s (22 atoms, 48 k-points, light settings) to 39 s (22 atoms, 168 k-points) on 16 vCPUs (AMD EPYC), summing to 6.6 min.", "r²SCAN+U search for the lowest filling of the orbitals, 2 runs (22 atoms, 12 k-points, spin-polarised, light settings): 20 to 36 s each on 4 vCPUs (AMD EPYC).", "r²SCAN+U relaxation (22 atoms, 48 k-points, spin-polarised, 7 steps): 26 s on 16 vCPUs (AMD EPYC).", "r²SCAN+U single point with band energies, 2 runs (22 atoms, 168 k-points, spin-polarised): 49 s (bands at 46 k-points) and 83 s (bands at 180 k-points) on 16 vCPUs (AMD EPYC).", "Together these used 2.5 vCPU-hours."]}}